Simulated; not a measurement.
{"formula": "RbKTiCl6", "space_group": "P312", "property": "effective masses", "method": {"name": "r²SCAN+rVV10 without spin–orbit coupling or phonons, as the bare bands' conductivity masses, averaged over each edge's carriers at 300 K", "program": "The DFT code and BoltzTraP2 26.3.1"}, "notes": ["A carrier's mass is the harmonic mean over directions.", "The distance to the next band is the least at one k-point, among the states within 0.1 eV of the edge.", "A density-of-states mass gives the effective density of states at 300 K, and can lie under the conductivity mass where a band isn't parabolic.", "Values are capped at 50 mₑ. A heavier mass is only rough, and the interpolation's noise can make it far too light.", "Coordinates of k are in the reciprocal axes of the conventional cell.", "The remaining notes are on the crystal's structure and ground state.", "The gap of a halide in r²SCAN+rVV10 is typically 25 to 35% too narrow, by our tests."], "caution": "Some of these results are doubtful; see the notes after them.", "values": {"electron_mass_mₑ": 16, "electron_masses_by_direction_mₑ": {"in the ab plane": 34, "along c": 8.0}, "electron_density_of_states_mass_mₑ": 14, "effective_density_of_conduction_states_at_300_K_per_cm3": 1.3e+21, "conduction_bottom_at": "Γ", "distance_to_the_next_conduction_band_eV": 0.0, "hole_mass_mₑ": 19, "hole_masses_by_direction_mₑ": {"in the ab plane": "over 50", "along c": 7.8}, "hole_density_of_states_mass_mₑ": 25, "effective_density_of_valence_states_at_300_K_per_cm3": 3.1e+21, "valence_top_at": "near k = (0.51, −0.03, 0.27)", "distance_to_the_next_valence_band_eV": 0.0}, "structure": {"cell": {"a": 7.332, "c": 6.179}, "sites": [["Rb", "1a", 0, 0, 0], ["K", "1d", "1/3", "2/3", 0.5], ["Ti", "1f", "2/3", "1/3", 0.5], ["Cl", "6l", 0.4069, 0.0711, 0.7212]], "relaxed_in": "r²SCAN+rVV10", "starting_structure": "a calculated one from the Alexandria database"}, "ground_state": {"method": "r²SCAN+rVV10", "program": "dft", "energy_above_hull_meV_per_atom": 93, "magnetic_order": "none"}, "notes_on_the_results": {"notes": ["Holes, whose edge lies at a point near k = (0.51, −0.03, 0.27): 67 mₑ in the ab plane and 7.80 along c, with a harmonic mean of 19.0. Their density-of-states mass, with all bands and valleys, is 25.0 mₑ. At the edge's own wavevector, the next band lies 0.07 eV lower. Among the states within 0.1 eV of the edge, that vertical distance falls to zero.", "A check of the slopes at some points suggests that the interpolation makes the holes about 10% too heavy."], "on_the_method": {"known_error": "We have no test on bands as narrow as its electrons' and holes', whose masses depend strongly on the functional, and whose real carriers often hop as small polarons."}}, "run_times": {"this_property": ["r²SCAN+rVV10 single point with band energies, 3 runs (9 atoms, 4×4×4 k-mesh): from 13 s (bands at 1 k-point) to 22 s (bands at 37 k-points) on 4 vCPUs (Intel Xeon), summing to 52 s.", "r²SCAN+rVV10 single point with band energies, 3 runs (9 atoms, 4×4×4 k-mesh): from 10 s (bands at 191 k-points) to 27 s (bands at 320 k-points) on 16 vCPUs (Intel Xeon), summing to 63 s.", "BoltzTraP2, band interpolation and Boltzmann transport (9 atoms, 9 bands, 198 irreducible k-points): 6 s on 4 vCPUs (AMD EPYC).", "Together these used 21 vCPU-minutes."]}}